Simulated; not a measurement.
{"material": "amorphous Hf₇₃Lu₁₆Al₁₁ oxide", "nominal_atomic_percent": {"Al": 3.84, "Hf": 25.48, "Lu": 5.58, "O": 65.1}, "how_its_cells_were_made": "The learned potential PET-MAD-S 1.6 cooled 6 melts of about 102 atoms (starting temperature 4100 to 4500 K) at 90 to 98 K/ps, with its pressure corrected to DFT's, to 45% of their starting temperature, and then to 300 K in a few ps. VASP, in r²SCAN+rVV10 without spin, then relaxed each glass's atoms and volume at 0 K. Springs kept the hot anions from pairing. So fast a quench leaves more disorder than a real glass has, and the composition may really crystallise or unmix.", "cell": "Number 6 of 6. One cell's values scatter about the glass's.", "atoms_in_the_cell": {"Al": 5, "Hf": 26, "Lu": 5, "O": 67}, "structure": {"method": "A learned potential's quench, last relaxed in r²SCAN+rVV10 by our DFT code.", "cubic_cell_side_angstrom": 10.825, "positions_angstrom": {"Al": [[5.8, 9.34, 0.26], [1.53, 4.74, 7.48], [8.74, 6.63, 1.88], [3.01, 1.28, 4.77], [6.46, 6.34, 9.75]], "Hf": [[1.42, 3.81, 0.62], [5.82, 9.82, 7.94], [0.71, 10.15, 4.0], [4.21, 6.41, 1.46], [8.93, 10.21, 6.7], [9.98, 1.94, 9.48], [1.48, 3.68, 3.96], [9.85, 5.78, 9.87], [6.89, 4.04, 1.49], [4.45, 4.13, 9.79], [5.15, 3.99, 4.37], [0.77, 7.42, 1.42], [8.24, 4.02, 5.29], [6.93, 2.36, 7.76], [0.6, 7.65, 7.49], [9.33, 2.26, 2.82], [5.97, 7.13, 4.22], [6.24, 0.49, 4.82], [4.09, 1.89, 1.56], [10.3, 7.06, 4.56], [8.04, 9.61, 3.01], [0.73, 0.07, 0.84], [4.31, 6.72, 7.01], [2.57, 7.07, 4.31], [3.1, 9.83, 6.76], [0.36, 1.76, 6.36]], "Lu": [[7.11, 1.03, 0.42], [3.0, 1.82, 8.49], [8.65, 9.01, 10.06], [3.94, 9.74, 2.72], [8.07, 6.87, 7.09]], "O": [[0.84, 1.98, 8.31], [3.61, 8.14, 5.69], [2.48, 1.09, 6.5], [7.99, 10.15, 5.02], [9.53, 7.64, 0.67], [1.26, 1.62, 4.3], [0.72, 1.9, 0.1], [7.48, 9.67, 1.08], [5.13, 0.11, 1.16], [9.65, 2.54, 4.89], [8.38, 2.61, 1.1], [4.46, 8.32, 0.86], [3.38, 3.1, 4.78], [4.47, 0.91, 3.73], [7.89, 2.03, 9.43], [5.44, 3.01, 2.67], [6.61, 5.26, 5.11], [10.26, 6.38, 2.69], [8.03, 3.86, 7.24], [4.14, 5.75, 5.06], [2.65, 10.29, 4.64], [3.19, 2.53, 10.63], [1.06, 3.66, 6.13], [5.72, 5.38, 0.2], [8.27, 5.38, 0.8], [2.78, 4.06, 8.49], [10.43, 0.36, 2.5], [4.4, 8.4, 8.04], [9.17, 5.76, 5.52], [0.72, 5.8, 0.23], [10.73, 10.62, 5.75], [6.08, 9.41, 3.62], [7.69, 0.84, 3.02], [5.25, 5.72, 8.56], [5.59, 5.51, 2.76], [8.02, 3.85, 3.24], [2.37, 6.29, 2.28], [9.66, 8.16, 6.38], [10.3, 3.84, 10.06], [10.09, 7.76, 8.99], [2.49, 0.39, 1.8], [1.55, 9.27, 7.88], [0.14, 3.49, 2.38], [0.08, 5.59, 8.08], [2.64, 3.32, 2.26], [6.61, 7.99, 10.18], [6.38, 10.47, 9.74], [7.84, 9.01, 7.95], [1.04, 8.08, 5.35], [4.06, 0.01, 8.35], [2.29, 6.35, 7.16], [4.28, 7.62, 3.24], [7.99, 5.99, 9.01], [1.04, 9.03, 0.32], [6.22, 7.51, 6.21], [5.02, 10.37, 6.04], [3.19, 5.08, 0.23], [5.7, 2.79, 0.26], [9.9, 8.88, 3.57], [7.05, 0.51, 6.97], [9.49, 1.2, 7.49], [6.39, 2.58, 5.37], [5.09, 2.76, 8.34], [7.71, 7.39, 3.11], [1.7, 8.6, 2.95], [9.7, 0.1, 10.42], [1.1, 5.65, 4.49]]}}, "density": {"method": "The volume that VASP's r²SCAN+rVV10 gave after the learned potential's quench.", "known_error": "It was 4% from the measured density (root mean square) in 45 oxide glasses and dense films.", "g_per_cm3": 8.8}, "thermal_conductivity": {"method": "Calculated by the harmonic theory of Allen and Feldman, in r²SCAN+rVV10 without spin, by our plane-wave PAW DFT code. That relaxed the cell's atoms again at its volume, to 0.003 eV/Å, and found its force constants by perturbation theory, at 500 eV and Γ. They were interpolated to 4×4×4 wavevectors, with the long-ranged forces of the Born charges. A mode's diffusivity sums its couplings to the others by the heat flux, and we gave that sum's delta function a Gaussian's standard deviation of 1.1 meV, which is four spacings of the lower half of the modes. The modes have Bose–Einstein statistics, and the structure is frozen at every temperature. Anharmonicity, the long free paths of sound waves, any electrons' heat and a film's interfaces are left out.", "known_error": "It usually reads low, and it failed its check on films. For about 55 bulk oxide glasses at room temperature, it gave a median 0.8 of the measured value, and 0.65 to 1.1 for eight in ten. About a quarter of those were measured as diffusivities, which we multiplied by our own heat capacities. For 19 oxide and nitride films the median was 0.8 too, but that range was 0.5 to 1.6, and it predicted the changes between one laboratory's films no better than assuming none. In–Zn and In–Ga–Zn oxides read 0.45 to 0.75, and no oxide of Hf or Zr could be checked. Other temperatures are nearly unchecked, and the cold values can be much lower still, as Si₃N₄'s was at 100 K.", "at_300_k_w_per_m_k": 0.829, "along_x_y_and_z_at_300_k_w_per_m_k": [0.827, 0.894, 0.767], "by_temperature_w_per_m_k": {"100 K": 0.402, "150 K": 0.555, "200 K": 0.675, "250 K": 0.764, "300 K": 0.829, "400 K": 0.912, "500 K": 0.958, "600 K": 0.986}}, "dielectric_response": {"method": "Perturbation theory in r²SCAN+rVV10 by our DFT code, on a shifted 2×2×2 mesh, with the ions' part from the harmonic modes at Γ. One soft mode can dominate that part in a cell.", "known_error": "These weren't themselves checked against measurements. In 356 oxide cells both constants were a median 2% above those of a method in VASP, whose static constant erred by about 25% against measured oxides. That one was 1.6 to 1.8 times too high for five of nine films with much La or Zr, and only 0.4 to 0.6 of the four highest measured constants, those of Nb₂O₅, SrTa₂O₆, LaLuO₃ and a bismuth borate.", "electronic_dielectric_constant": 4.13, "static_dielectric_constant": 19.8, "mean_born_charges_e": {"Al": 2.95, "Hf": 4.87, "Lu": 3.83, "O": -2.4}}, "run_times": ["r²SCAN+rVV10 relaxation, perturbation theory with a field and Allen–Feldman sums in our DFT code (103 atoms): 841 s on 16 vCPUs (AMD EPYC)."]}